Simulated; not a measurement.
{"formula": "B6P", "space_group": "R-3m", "property": "the gap and the moments in a hybrid functional", "method": {"name": "a hybrid functional, starting from the crystal as relaxed in r²SCAN", "program": "dft", "settings": {"hybrid": "r2SCANh"}, "run_in": "r²SCANh", "as_run": ["The DFT code calculated the crystal as relaxed in r²SCAN, with no atom moved, in r²SCANh, which has 10% exact exchange at every range, with the rest of exchange and correlation from r²SCAN."], "in_general": "Bands and any moments are made self-consistent in the hybrid from the ground state's magnetic order, with atoms held and without spin–orbit coupling. The less a crystal screens, the more exact exchange it needs. In our tests against 125 nonmagnetic solids' measured gaps, HSE06 was mostly nearer where PBE0 gave under 5 eV, which averaged 0.5 too wide. PBE0 was nearer above. Beyond 6.5 eV both fell short. The DFT code gives the levels and the moments, and our own scripts find the band edges among them."}, "notes": ["The DFT code calculated the crystal as relaxed in r²SCAN, with no atom moved, in r²SCANh, which has 10% exact exchange at every range, with the rest of exchange and correlation from r²SCAN."], "values": {"band_gap_by_r²SCANh_in_eV": 3.19}, "structure": {"cell": {"a": 5.98, "c": 11.829}, "sites": [["B", "18h", 0.1046, 0.8954, 0.3826], ["B", "18h", 0.1555, 0.8445, 0.5284], ["P", "6c", 0, 0, 0.0949]], "relaxed_in": "r²SCAN", "starting_structure": "a calculated one from the Materials Project"}, "notes_on_the_results": {"notes": ["Band gap (r²SCANh): 3.19 eV, indirect, from the zone-boundary point k = (0, 0, 1.5) to the zone-boundary point k = (0.5, 0, 0.5). The least direct gap is 3.36 eV, at the zone-boundary point k = (0.5, 0, 0.5). r²SCAN's own gap is 2.67 eV, and its least direct gap is 2.74 eV. Here k is in the reciprocal axes of the conventional cell."]}, "run_times": {"this_calculation": ["r²SCANh single point with band energies (14 atoms, 80 k-points, bands at 4 k-points): 7 s on 16 vCPUs (AMD EPYC)."]}}